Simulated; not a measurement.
{"formula": "CsLi2SbS4", "space_group": "I-42m", "property": "relaxed structure and formation energy", "method": {"name": "r²SCAN+rVV10", "program": "dft"}, "notes": ["A learned potential took the relaxation's first steps, and DFT finished it. No distortion of lower symmetry was looked for, except any that an order of spins or orbitals brings, so the crystal may be unstable against one.", "The values with spin–orbit coupling rest on a further run, with no atom moved. All the others leave it out.", "The hull is built from a list of measured and predicted phases of these elements, in the same method. Most of those were relaxed by a learned potential and then loosely by DFT, which in a few left the potential's cell as it was.", "The formation energy is relative to bcc Cs, bcc Li, rhombohedral Sb and orthorhombic S₈.", "Our list of phases has no other structure of this formula, so none was compared.", "The gap in r²SCAN+rVV10 is typically 20 to 30% too narrow, by our tests."], "structure": {"cell": {"a": 6.896, "c": 8.846}, "sites": [["Cs", "2a", 0, 0, 0], ["Li", "4d", 0, 0.5, 0.25], ["Sb", "2b", 0, 0, 0.5], ["S", "8i", 0.1929, 0.1929, 0.3419]], "relaxed_in": "r²SCAN+rVV10", "before_relaxation": {"source": "a calculated one from the Alexandria database", "space_group": "I-42m", "cell": {"a": 6.933, "c": 9.147}, "sites": [["Cs", "2a", 0, 0, 0], ["Li", "4d", 0, 0.5, 0.25], ["Sb", "2b", 0, 0, 0.5], ["S", "8i", 0.1924, 0.1924, 0.3431]]}}, "values": {"formation_energy_eV_per_atom": -0.991, "energy_above_hull_meV_per_atom": 50, "cohesive_energy_eV_per_atom": 3.38, "band_gap_eV": 2.5, "gap_is_direct": false, "least_direct_gap_eV": 2.59, "density_g_per_cm3": 3.13, "volume_Å3_per_atom": 26.29, "magnetic_order": "none", "formation_energy_with_spin_orbit_eV_per_atom": -0.989, "band_gap_with_spin_orbit_eV": 2.47, "least_direct_gap_with_spin_orbit_eV": 2.59, "dimensions_of_bonding": 3, "is_polar": false, "nearest_neighbours_Å": {"Sb–S": 2.34, "Li–S": 2.63, "Cs–S": 3.31}, "neighbours": {"Cs": "8 S (4 at 3.31 and 4 at 3.56 Å) [CsS₈ triangular dodecahedron]", "Li": "4 S at 2.63 Å [LiS₄, with angles of 95 and 144°]", "Sb": "4 S at 2.34 Å [SbS₄ tetrahedron]", "S": "1 Sb at 2.34 Å, 2 Li at 2.63 Å and 2 Cs at 3.31 and 3.56 Å"}, "lowest_mixture_of_other_formulas": [{"formula": "Li3SbS4", "space_group": "Pmn2_1", "share_of_atoms": 0.5, "formation_energy_eV_per_atom": -0.987, "structure_is_from": "the Materials Project"}, {"formula": "Cs2LiSbS4", "space_group": "P-1", "share_of_atoms": 0.5, "formation_energy_eV_per_atom": -1.095, "structure_is_from": "our own calculations"}], "energy_above_that_mixture_meV_per_atom": 50}, "notes_on_the_results": {"notes": ["Through its 4 S, Li shares corners with 4 Li (Li–S–Li 136°) and 4 Sb. Through its 4 S, Sb shares corners with 8 Li. That count leaves out Cs.", "No moments survive from a start with parallel spins.", "The band gap is indirect, from the zone-boundary point k = (0.5, 0.5, 0) to the zone-boundary point k = (0, 0, 1). The least direct gap lies at the zone-boundary point k = (0, 0, 1). Here k is in the reciprocal axes of the conventional cell."], "on_the_method": {"known_error": "On compounds with a large volume per atom in our tests, it missed measured formation enthalpies by 0.06 eV per atom and volumes by 1.7% on average. Its competing phases and elements may have used any of our builds. Put on one zero, their energies agreed within 0.13 meV per atom in nine of ten, but about one magnetic run in fifty ended in another state."}}, "run_times": {"relaxation_and_ground_state": ["The learned potential PET-MAD, first guess at the structure, which DFT may not use (8 atoms): 13 s on 4 vCPUs (AMD EPYC).", "r²SCAN+rVV10 single point, 3 runs (8 atoms): from 4 s (3×3×3 k-mesh) to 13 s (75 k-points, spin-polarised) on 4 vCPUs, summing to 23 s.", "r²SCAN+rVV10 relaxation (8 atoms, 75 k-points, 5 steps): 19 s on 4 vCPUs (Intel Xeon).", "r²SCAN+rVV10 single point with band energies, 3 runs (8 atoms, 75 k-points): from 5 s (bands at 10 k-points) to 8 s (bands at 59 k-points) on 4 vCPUs (AMD EPYC), summing to 19 s.", "r²SCAN+rVV10+SOC single point with band energies (8 atoms, 3×3×3 k-mesh, bands at 8 k-points): 7 s on 4 vCPUs (AMD EPYC).", "Together these used 5.4 vCPU-minutes."]}}